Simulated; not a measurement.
{"formula": "Rh2IrGa4", "space_group": "Cmmm", "property": "plasma frequency and Fermi velocity", "method": {"name": "r²SCAN", "program": "The DFT code and BoltzTraP2 26.3.1", "known_error": "In our tests on 28 metals, its plasma frequencies missed the measured ones by 13% in the median and were mostly too high, most of all in the magnets Fe and FeSn, at 1.7 and 2.6 times the measured."}, "notes": ["BoltzTraP2 interpolated the bands from 325 irreducible k-points. The sums over the Fermi surface are at 300 K, without spin–orbit coupling. The plasma frequency is Drude's, unscreened. All electrons are taken to have one mean free path λ, which isn't calculated. Correlations that make electrons heavier are left out."], "values": {"plasma_frequency_eV": 4.97, "rms_fermi_velocity_1e5_m_per_s": 6.14, "resistivity_times_mean_free_path_1e-16_ohm_m2": 13.1, "lowest_plasma_frequency_eV": 3.52, "highest_plasma_frequency_eV": 5.9, "resistivity_times_mean_free_path_along_best_axis_1e-16_ohm_m2": 9.02, "resistivity_times_mean_free_path_along_worst_axis_1e-16_ohm_m2": 27.6}, "structure": {"cell": {"a": 5.778, "b": 8.548, "c": 4.234}, "sites": [["Rh", "4i", 0, 0.2616, 0], ["Ir", "2c", 0.5, 0, 0.5], ["Ga", "4f", 0.25, 0.25, 0.5], ["Ga", "4g", 0.226, 0, 0]], "relaxed_in": "r²SCAN", "starting_structure": "a calculated one from the Alexandria database"}, "ground_state": {"method": "r²SCAN", "program": "dft", "energy_above_hull_meV_per_atom": 55, "magnetic_order": "none"}, "notes_on_the_results": {"notes": ["The plasma frequency is 5.90 eV along c, 5.20 along b and 3.52 along a, with a root mean square of 4.97. On their own k-mesh, these sums have 0.37 states per eV and atom at the Fermi level.", "The resistivity times λ is 9.02 × 10⁻¹⁶ Ω m² along c, 12.2 along b and 27.6 along a, with a harmonic mean of 13.1."]}, "run_times": {"this_property": ["r²SCAN single point with band energies (7 atoms, 420 k-points, bands at 120 k-points): 15 s on 4 vCPUs (AMD EPYC).", "r²SCAN single point with band energies, 2 runs (7 atoms, 420 k-points): 7 s (bands at 325 k-points) and 14 s (bands at 320 k-points) on 16 vCPUs (AMD EPYC).", "BoltzTraP2, band interpolation and Boltzmann transport, 2 runs (7 atoms, 3 bands): 7 s (120 irreducible k-points) and 8 s (325 irreducible k-points) on 4 vCPUs (AMD EPYC).", "Together these used 7.6 vCPU-minutes."]}}